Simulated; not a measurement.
{"material": "HfO2 with Ce on 12.5% of the cation sites, with the dopants filling adjacent cation planes in turn, normal to the polar phase's c axis, stress-free", "series": ["HfO2 with 4 Ce on cation sites, in a cell of 32 formula units, stress-free: the dopants' arrangement changes", "HfO2 with 4 X on cation sites, in a cell of 32 formula units, with the dopants filling adjacent cation planes in turn, normal to the polar phase's c axis, stress-free: the element X changes", "HfO2 with n Ce on cation sites, in a cell of 32 formula units, with the dopants filling adjacent cation planes in turn, normal to the polar phase's c axis, stress-free: the number n changes"], "method": "Plane-wave PAW DFT in our DFT code, with static nuclei, in a neutral periodic cell of 32 formula units, Hf28Ce4O64. Structures were searched with the learned potential PET-MAD, which also proposed the steps, and relaxed on r²SCAN+rVV10's forces at the k-point (¼, ¼, ¼). Values in r²SCAN, PBEsol and LDA are each relaxed again in that functional, on its own lattice, and HSE06's are single points on the r²SCAN+rVV10 structures. Energies, gaps and charges are taken on four k-points that include Γ, after a search for lower electronic states, which also tries spin in the main method, and in the others if the gap is narrow. A gap is between the last filled and the first empty level there, a defect's included. The smooth cutoff is centred at 570 eV, or 510 eV in HSE06. The cell's edges are free and its angles held. The polar phase's long axis is a, its polar and spacer layers alternate along b, and its polar axis is c. Space groups are those of the pure oxides. The starting state was tested for a plateau by relaxing its atoms further, towards 0.001 eV/Å, and then its cell if they moved, and any fall of over 0.5 meV per formula unit was kept. The reversed states and any minimum on a route weren't tested so. Coordinations are Hoppe's effective ones, with their weighted bond lengths. The dopants' and vacancies' sites aren't searched again in the reversed state, so it can differ in energy. Uniform reversal is a climbing elastic band on which the rows of anions along c are held in step, as is the ions' net shift along a and b. The atoms are otherwise free. A barrier is its top over the starting state. That top wasn't tested for a second unstable direction, so a lower way may lie beside it. The polarisation is half the charge that a reversal moves along c, by Berry phases. Those phases, and the images' and the reversed state's energies, are at (¼, ¼, ¼). The steepest slope is the field along c at which the band's own path would run downhill throughout. Nothing is relaxed in a field, so it only estimates the intrinsic coercive field. Real films switch by nuclei and moving walls, at lower fields. The free path holds no atoms, and its barrier depends on the cell's size. It was searched with PET-MAD, on which its way between the saddles rests. The other methods have only the saddle that is highest in the main one.", "known_errors": ["The checks against measurements give mean differences, for r²SCAN+rVV10 unless another method is named. Our marks were set beforehand. A value's is in brackets, and changes between compositions or stresses have to be within 50% of their size, with 80% going the right way.", "The polarisation by the tetragonal route, against spontaneous ones inferred from Y-doped HfO2 films: 12% off on 3 values (mark 20%). This met our marks.", "That polarisation, against √3 times the remanent one of (111) HfO2 films with Ce, Y or Zr: 2.1 times as large on 5 values (mark 20%); the changes are 46% off; 2 of 2 go the right way. This missed our marks. A remanent value counts only the part of a film that is polar and switches.", "The steepest slope of a uniform reversal's energy against its polarisation, on the route where it's least, against the coercive fields along c of (111) HfO2 films with Ce, Y or Zr: 7.7 times as large on 5 values (mark 50%). This missed our marks. Films switch by nuclei and moving walls.", "Barriers have no measured values. Other dopants weren't checked, nor the effects of vacancies or strain.", "VASP's r²SCAN+rVV10 differs by 4% on 22 barriers (of 74 meV per formula unit on average).", "In undoped crystals, on 24 barriers (of 106 meV per formula unit on average), the differences from the RPA are 5% for r²SCAN+rVV10, 7% for r²SCAN, 5% for PBEsol, 9% for LDA and 12% for HSE06.", "The free path is searched twice, the second time harder, and the lower sound one is kept. ", "Our DFT code warns that the Berry phases' mesh is coarse, but 2×2×4 k-points changed 15 polarisations by 0.3% at most.", "Another quasi-random arrangement of the dopants changed 48 uniform barriers by 11% on average, and 37 meV per formula unit at most."], "starting_state": {"r²SCAN+rVV10": {"a_b_c_A": [5.27, 5.077, 5.102], "volume_per_cation_site_A3": 34.13, "by_element": {"Ce": {"coordination": 6.8, "bond_A": 2.264, "bader_charge_e": 2.41}, "Hf": {"coordination": 6.8, "bond_A": 2.136, "bader_charge_e": 2.73}, "O": {"coordination": 3.4, "bond_A": 2.147, "bader_charge_e": -1.35}}, "mean_anion_shifts_from_fluorite_A": {"tetragonal_along_a": 0.34, "polar_along_c": 0.267, "antipolar_along_c": 0.272}}, "gap_eV": {"r²SCAN+rVV10": 2.32, "HSE06": 3.88}}, "uniform_reversal": {"by the tetragonal structure": {"motion": "The threefold oxygens go back through their fluorite sites, and the same layers end polar.", "barrier_meV_per_formula_unit": {"r²SCAN+rVV10": 52.3, "r²SCAN": 53.1, "PBEsol": 45.7, "LDA": 40.8, "HSE06": 50.4}, "polarisation_uC_per_cm2": {"r²SCAN+rVV10": 48.6, "r²SCAN": 46.5, "PBEsol": 48.5, "LDA": 50.5}, "steepest_slope_as_a_field_there_and_back_MV_per_cm": {"r²SCAN+rVV10": [13.3, 13.0], "r²SCAN": [13.1, 13.1], "PBEsol": [12.1, 12.0], "LDA": [11.1, 11.1]}, "reversed_state's_energy_meV_per_formula_unit": {"r²SCAN+rVV10": 0.0, "r²SCAN": 0.0, "PBEsol": 0.0, "LDA": 0.0}, "r²SCAN+rVV10": {"band": "It began as a straight one by the undistorted tetragonal structure, since a band by way of the relaxed tetragonal minimum was higher.", "anions'_mean_travel_against_the_cations_A": 0.535, "effective_charge_of_an_anion_over_that_travel_e": -1.94, "images": {"charge_switched_uC_per_cm2": [0.0, 6.3, 12.2, 18.4, 25.1, 31.5, 48.7, 65.8, 72.2, 78.6, 85.1, 91.0, 97.3], "energy_meV_per_formula_unit": [0.0, 6.0, 20.7, 37.7, 49.3, 52.3, 48.4, 52.3, 49.4, 37.9, 20.7, 6.0, 0.0], "largest_force_left_eV_per_A": 0.04}}, "top": {"r²SCAN+rVV10": {"a_b_c_A": [5.228, 5.105, 5.103], "volume_per_cation_site_A3": 34.05, "by_element": {"Ce": {"coordination": 7.7, "bond_A": 2.301, "bader_charge_e": 2.42}, "Hf": {"coordination": 6.4, "bond_A": 2.13, "bader_charge_e": 2.73}, "O": {"coordination": 3.2, "bond_A": 2.15, "bader_charge_e": -1.35}}, "mean_anion_shifts_from_fluorite_A": {"tetragonal_along_a": 0.269, "polar_along_c": -0.085, "antipolar_along_c": -0.057}}, "gap_eV": {"r²SCAN+rVV10": 2.49, "HSE06": 3.99}}}, "with the layers changing roles": {"motion": "The spacer layers turn polar as the polar ones turn into spacers. Halfway is the Pbcn structure, or the tetragonal one where the antipolar shift vanishes.", "barrier_meV_per_formula_unit": {"r²SCAN+rVV10": 71.2, "r²SCAN": 44.9, "PBEsol": 70.8, "LDA": 115.1, "HSE06": 34.6}, "HSE06_along_the_band": {"about": "The r²SCAN+rVV10 top is image 8, where the start is 0. HSE06 was run on each inner image whose r²SCAN+rVV10 energy over the start is positive and exceeds 80% of HSE06's at that top, and its highest counts as its top. Its own path wasn't relaxed.", "energy_by_image_meV_per_formula_unit": {"2": 25.2, "3": 34.6, "4": 28.1, "5": 12.8, "6": 2.5, "7": 13.0, "8": 28.2, "9": 34.6, "10": 25.4}}, "another_way": "In r²SCAN+rVV10 this band keeps an antipolar shift halfway, as the Pbcn structure does. A second band to the same state, begun by the tetragonal structure, has a barrier of 53.3 meV per formula unit. So this route's other values aren't for the lowest way to that state.", "polarisation_uC_per_cm2": {"r²SCAN+rVV10": 48.6, "r²SCAN": 46.5, "PBEsol": 48.6, "LDA": 50.5}, "steepest_slope_as_a_field_there_and_back_MV_per_cm": {"r²SCAN+rVV10": [14.2, 14.3], "r²SCAN": [11.0, 11.0], "PBEsol": [13.8, 13.8], "LDA": [18.2, 18.1]}, "reversed_state's_energy_meV_per_formula_unit": {"r²SCAN+rVV10": 0.0, "r²SCAN": 0.0, "PBEsol": 0.0, "LDA": 0.0}, "antipolar_shift_near_halfway_A": {"r²SCAN+rVV10": 0.38, "r²SCAN": 0.39, "PBEsol": 0.37, "LDA": 0.33}, "r²SCAN+rVV10": {"anions'_mean_travel_against_the_cations_A": 0.535, "effective_charge_of_an_anion_over_that_travel_e": -1.94, "images": {"charge_switched_uC_per_cm2": [0.0, 9.7, 20.0, 29.5, 37.5, 44.2, 48.6, 53.0, 59.7, 67.6, 77.1, 87.5, 97.3], "energy_meV_per_formula_unit": [0.0, 13.2, 43.7, 65.4, 71.3, 67.7, 65.0, 67.8, 71.3, 65.6, 44.1, 13.3, 0.0], "largest_force_left_eV_per_A": 0.05}}, "top": {"r²SCAN+rVV10": {"a_b_c_A": [5.547, 5.049, 5.174], "volume_per_cation_site_A3": 36.22, "by_element": {"Ce": {"coordination": 6.2, "bond_A": 2.257, "bader_charge_e": 2.43}, "Hf": {"coordination": 5.8, "bond_A": 2.087, "bader_charge_e": 2.73}, "O": {"coordination": 2.9, "bond_A": 2.103, "bader_charge_e": -1.35}}, "mean_anion_shifts_from_fluorite_A": {"tetragonal_along_a": 0.475, "polar_along_c": -0.069, "antipolar_along_c": 0.317}}, "gap_eV": {"r²SCAN+rVV10": 2.39, "HSE06": 4.0}}}, "across the cation planes": {"motion": "The threefold oxygens go on through a plane of cations, by the Pbcm structure. That moves charge the opposite way to the other two routes.", "barrier_meV_per_formula_unit": {"r²SCAN+rVV10": 161.8, "r²SCAN": 175.9, "PBEsol": 165.3, "LDA": 161.8, "HSE06": 193.7}, "polarisation_uC_per_cm2": {"r²SCAN+rVV10": 71.1, "r²SCAN": 72.6, "PBEsol": 71.4, "LDA": 71.4}, "steepest_slope_as_a_field_there_and_back_MV_per_cm": {"r²SCAN+rVV10": [16.0, 16.0], "r²SCAN": [16.9, 16.9], "PBEsol": [16.5, 16.4], "LDA": [16.6, 16.6]}, "reversed_state's_energy_meV_per_formula_unit": {"r²SCAN+rVV10": -0.1, "r²SCAN": -0.1, "PBEsol": -0.1, "LDA": -0.1}, "r²SCAN+rVV10": {"anions'_mean_travel_against_the_cations_A": 0.741, "effective_charge_of_an_anion_over_that_travel_e": -2.05, "images": {"charge_switched_uC_per_cm2": [0.0, 7.8, 17.7, 31.7, 49.9, 71.1, 92.2, 110.6, 124.6, 134.5, 142.2], "energy_meV_per_formula_unit": [0.0, 8.6, 35.6, 82.5, 136.2, 161.7, 136.3, 82.5, 35.6, 8.6, -0.1], "largest_force_left_eV_per_A": 0.03}}, "top": {"r²SCAN+rVV10": {"a_b_c_A": [5.299, 5.03, 4.993], "volume_per_cation_site_A3": 33.27, "by_element": {"Ce": {"coordination": 6.2, "bond_A": 2.249, "bader_charge_e": 2.39}, "Hf": {"coordination": 6.1, "bond_A": 2.118, "bader_charge_e": 2.72}, "O": {"coordination": 3.0, "bond_A": 2.119, "bader_charge_e": -1.34}}, "mean_anion_shifts_from_fluorite_A": {"tetragonal_along_a": 0.373, "polar_along_c": 0.624, "antipolar_along_c": 0.624}}, "gap_eV": {"r²SCAN+rVV10": 2.36, "HSE06": 3.88}}}}, "easiest_uniform_route": {"r²SCAN+rVV10": "by the tetragonal structure or with the layers changing roles (within 2 meV)", "r²SCAN": "with the layers changing roles", "note": "r²SCAN+rVV10 counts the second band with the layers changing roles. The other methods have only the first bands."}, "lowest_free_path_found": {"search": "PET-MAD relaxed 14 paths, towards 3 reversed states. The one that was kept, by its r²SCAN+rVV10 top, began as the route by the tetragonal structure, taken as a moving front. It has 2 high summits in PET-MAD, of which r²SCAN+rVV10 refined 1. No path began from the second, lower band with the layers changing roles, which might have led to a lower one.", "barrier_meV_per_formula_unit": {"r²SCAN+rVV10": 49.1, "r²SCAN": 45.9, "PBEsol": 42.5}, "r²SCAN+rVV10": {"barrier_eV_per_cell": 1.57, "barrier_over_the_lowest_uniform_one": 0.94, "rows_of_oxygen_at_the_top": {"under a fifth of the way": 0, "on their way": 8, "over four fifths of the way": 0}}, "top": {"r²SCAN+rVV10": {"a_b_c_A": [5.236, 5.097, 5.114], "volume_per_cation_site_A3": 34.12, "by_element": {"Ce": {"coordination": 7.8, "bond_A": 2.307, "bader_charge_e": 2.42}, "Hf": {"coordination": 6.3, "bond_A": 2.128, "bader_charge_e": 2.73}, "O": {"coordination": 3.2, "bond_A": 2.148, "bader_charge_e": -1.35}}, "mean_anion_shifts_from_fluorite_A": {"tetragonal_along_a": 0.274, "polar_along_c": -0.001, "antipolar_along_c": 0.0}}, "gap_eV": {"r²SCAN+rVV10": 2.46, "HSE06": 3.94}}}, "changes": {"from": "HfO2 with Ce on 12.5% of the cation sites, stress-free", "the barrier to uniform reversal by the tetragonal structure, in meV per formula unit": {"r²SCAN+rVV10": -8.2, "r²SCAN": -8.2, "PBEsol": -7.7, "LDA": -8.2, "HSE06": -6.1, "methods_agree_on_the_sign": "yes"}, "the barrier to uniform reversal with the layers changing roles, in meV per formula unit": {"r²SCAN+rVV10": -10.0, "r²SCAN": -10.4, "PBEsol": -8.0, "LDA": -5.5, "HSE06": -7.4, "methods_agree_on_the_sign": "yes", "note": "The other case's record lists a doubt on this."}, "the barrier to uniform reversal across the cation planes, in meV per formula unit": {"r²SCAN+rVV10": 0.0, "r²SCAN": 1.5, "PBEsol": 1.5, "LDA": 0.1, "HSE06": 2.4, "methods_agree_on_the_sign": "too close to tell"}, "the barrier on the lowest free path found, in meV per formula unit": {"r²SCAN+rVV10": -8.7, "PBEsol": -8.4, "HSE06": -7.8, "methods_agree_on_the_sign": "yes among these, but there is no value in r²SCAN and LDA", "note": "The other case's record lists a doubt on this. The two paths differ in kind, as only one has its rows in step at its top."}, "the polarisation that reverses by the tetragonal structure, in μC/cm²": {"r²SCAN+rVV10": -0.3, "r²SCAN": -0.4, "PBEsol": -0.3, "LDA": -0.2, "methods_agree_on_the_sign": "too close to tell"}, "the polarisation that reverses across the cation planes, in μC/cm²": {"r²SCAN+rVV10": -0.1, "r²SCAN": 0.1, "PBEsol": 0.0, "LDA": -0.2, "methods_agree_on_the_sign": "too close to tell"}}, "r²SCAN+rVV10_structure_at_the_top_by_the_tetragonal_structure": {"cell_A": [[10.456, 0.0, 0.0], [0.0, 10.21, 0.0], [0.0, 0.0, 10.205]], "fractional_positions": {"Ce": "0.0061 0.9982 0.0218; 0.4949 0.5011 0.0188; 0.7505 0.2497 0.0209; 0.7487 0.7515 0.0186", "Hf": "0.9978 0.0009 0.5237; 0.0093 0.2506 0.2752; 0.0043 0.2500 0.7714; 0.0039 0.4989 0.0227; 0.9958 0.5028 0.5238; 0.0049 0.7459 0.2764; 0.0080 0.7434 0.7733; 0.2581 0.0008 0.2765; 0.2556 0.0018 0.7744; 0.2487 0.2507 0.0209; 0.2438 0.2460 0.5231; 0.2584 0.5053 0.2772; 0.2530 0.4982 0.7704; 0.2496 0.7480 0.0255; 0.2460 0.7477 0.5266; 0.4935 0.0030 0.0226; 0.4969 0.0035 0.5232; 0.5071 0.2454 0.2771; 0.5046 0.2468 0.7693; 0.4975 0.5023 0.5236; 0.5092 0.7482 0.2771; 0.4997 0.7552 0.7684; 0.7579 0.0041 0.2774; 0.7548 0.0004 0.7673; 0.7493 0.2478 0.5242; 0.7567 0.4997 0.2761; 0.7553 0.5045 0.7693; 0.7474 0.7475 0.5205", "O": "0.1559 0.1185 0.1488; 0.1033 0.1214 0.3975; 0.1504 0.1159 0.6437; 0.1153 0.1349 0.8907; 0.0944 0.3544 0.1296; 0.1622 0.3669 0.3834; 0.0946 0.3663 0.6351; 0.1486 0.3810 0.8903; 0.1518 0.6062 0.1411; 0.1046 0.6198 0.3974; 0.1482 0.6182 0.6464; 0.1072 0.6293 0.8993; 0.1075 0.8520 0.1440; 0.1620 0.8703 0.3919; 0.0932 0.8642 0.6374; 0.1523 0.8738 0.8880; 0.4025 0.1429 0.1413; 0.3546 0.1344 0.3955; 0.3978 0.1301 0.6449; 0.3555 0.1198 0.8982; 0.3397 0.3897 0.1338; 0.4153 0.3911 0.3766; 0.3414 0.3872 0.6263; 0.3898 0.3670 0.8779; 0.3912 0.6480 0.1480; 0.3536 0.6349 0.3974; 0.3999 0.6313 0.6436; 0.3515 0.6264 0.8902; 0.3419 0.8995 0.1279; 0.4122 0.8891 0.3818; 0.3456 0.8826 0.6374; 0.3990 0.8744 0.8885; 0.6438 0.1049 0.1486; 0.6043 0.1188 0.3981; 0.6493 0.1161 0.6432; 0.6021 0.1267 0.8928; 0.6013 0.3614 0.1437; 0.6644 0.3638 0.3851; 0.5907 0.3584 0.6266; 0.6432 0.3789 0.8752; 0.6452 0.6149 0.1556; 0.6034 0.6207 0.3990; 0.6520 0.6133 0.6389; 0.6092 0.6317 0.8834; 0.5877 0.8619 0.1321; 0.6627 0.8630 0.3791; 0.5922 0.8607 0.6253; 0.6419 0.8834 0.8771; 0.8970 0.1347 0.1557; 0.8532 0.1252 0.4009; 0.9021 0.1363 0.6412; 0.8630 0.1195 0.8848; 0.8556 0.3937 0.1414; 0.9119 0.3788 0.3910; 0.8440 0.3867 0.6352; 0.9025 0.3734 0.8876; 0.9060 0.6309 0.1481; 0.8540 0.6251 0.3982; 0.8998 0.6351 0.6434; 0.8645 0.6137 0.8924; 0.8547 0.8854 0.1477; 0.9121 0.8778 0.3899; 0.8402 0.8906 0.6270; 0.8951 0.8690 0.8777"}}, "notes_on_the_results": {"doubts": ["In LDA no saddle was found near the free path's top, so it has no value there."]}, "run_times": ["tighter r²SCAN+rVV10 relaxations of the phases in our DFT code, 5 runs (96 atoms): 85 to 214 s each on 8 vCPUs (AMD EPYC, Intel Xeon).", "one route's r²SCAN+rVV10 relaxations and elastic bands in our DFT code, with starts and steps from PET-MAD, 5 runs (96 atoms): 677 to 1,844 s each on 8 vCPUs (AMD EPYC, Intel Xeon).", "a search for paths with PET-MAD, and its r²SCAN+rVV10 saddles in our DFT code, 2 runs (96 atoms): 1,373 to 2,048 s each on 16 vCPUs (AMD EPYC, Intel Xeon).", "r²SCAN+rVV10 single points in our DFT code, with a search for lower electronic states and Bader charges (96 atoms): 2,605 s on 8 vCPUs (AMD EPYC).", "the phases, bands and saddle relaxed again in r²SCAN, in our DFT code, with steps from PET-MAD (96 atoms): 2,783 s on 8 vCPUs (AMD EPYC).", "tighter r²SCAN relaxations of the phases in our DFT code (96 atoms): 266 s on 8 vCPUs (AMD EPYC).", "r²SCAN single points in our DFT code, with a search for lower electronic states (96 atoms): 1,147 s on 8 vCPUs (Intel Xeon).", "the phases, bands and saddle relaxed again in PBEsol, in our DFT code, with steps from PET-MAD (96 atoms): 2,216 s on 8 vCPUs (AMD EPYC).", "tighter PBEsol relaxations of the phases in our DFT code (96 atoms): 281 s on 8 vCPUs (Intel Xeon).", "PBEsol single points in our DFT code, with a search for lower electronic states (96 atoms): 751 s on 8 vCPUs (Intel Xeon).", "the phases, bands and saddle relaxed again in LDA, in our DFT code, with steps from PET-MAD (96 atoms): 2,763 s on 8 vCPUs (AMD EPYC).", "tighter LDA relaxations of the phases in our DFT code (96 atoms): 149 s on 8 vCPUs (AMD EPYC).", "LDA single points in our DFT code, with a search for lower electronic states (96 atoms): 662 s on 8 vCPUs (AMD EPYC).", "HSE06 single points in our DFT code, with a search for lower electronic states (96 atoms): 5,834 s on 16 vCPUs (AMD EPYC).", "r²SCAN+rVV10 single points in our DFT code, with a search for lower electronic states and Berry phases (96 atoms): 2,988 s on 8 vCPUs (Intel Xeon).", "r²SCAN single points in our DFT code, with a search for lower electronic states and Berry phases (96 atoms): 4,008 s on 8 vCPUs (AMD EPYC).", "PBEsol single points in our DFT code, with a search for lower electronic states and Berry phases (96 atoms): 2,580 s on 8 vCPUs (AMD EPYC).", "LDA single points in our DFT code, with a search for lower electronic states and Berry phases (96 atoms): 1,147 s on 8 vCPUs (AMD EPYC).", "r²SCAN+rVV10 single points in our DFT code, with a search for lower electronic states (96 atoms): 365 s on 8 vCPUs (AMD EPYC).", "HSE06 single points in our DFT code, with a search for lower electronic states (96 atoms): 118 s on one H100."]}